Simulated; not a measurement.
{"formula": "SnC2O4", "space_group": "C2/c", "property": "phonon spectrum", "method": {"name": "harmonic phonons by finite displacements in r²SCAN+rVV10", "program": "The DFT code for the forces and phonopy 4.13 for the interpolation, with our own scripts for the force constants and sums", "known_error": "In our tests of r²SCAN on insulators without moments, the highest optical frequency at Γ, without any longitudinal shift, was typically 1.3% from the measured one (91 crystals) and the entropy at 298 K 1.2% (62), with nine in ten within about 6 and 4%, but one soft polar mode was 30% too low."}, "notes": ["The force constants are from frozen waves at 6 distinct wavevectors, on a superlattice that is at least 10 Å across.", "The LO–TO splitting is from Born charges and ε∞ found by perturbation theory with r²SCAN.", "The optical frequencies at Γ are without the shift of the longitudinal modes.", "The sums over the modes are given whether or not the crystal survives to each temperature, and leave out anharmonicity and thermal expansion.", "An instability between the calculated wavevectors could be missed, as could a weak one to a uniform strain.", "The Debye temperature is that of a Debye spectrum with the same mean frequency, and can lie far from the usual one, which rests on the sound waves.", "Wavevectors q are in the reciprocal axes of the conventional cell.", "The values leave out spin–orbit coupling.", "The remaining notes are on the crystal's structure and ground state.", "The gap in r²SCAN+rVV10 is typically 20 to 30% too narrow, by our tests."], "caution": "Some of these results are doubtful; see the notes after them.", "values": {"has_imaginary_modes": false, "highest_frequency_cm-1": 1721, "optical_frequencies_at_gamma_cm-1": [65, 88, 108, 112, 116, 128, 139, 149, 154, 180, 207, 210, 219, 245, 245, 271, 280, 398, 418, 456, 474, 509, 511, 605, 606, 784, 790, 843, 843, 912, 913, 1339, 1344, 1463, 1464, 1612, 1634, 1635, 1653], "highest_longitudinal_frequency_at_gamma_cm-1": 1721, "frequencies_at_zone_boundary_cm-1": {"q = (1, 0, 0)": [34, 63, 74, 85, 108, 118, 119, 133, 138, 143, 157, 165, 166, 176, 224, 225, 227, 257, 268, 296, 400, 410, 461, 471, 506, 520, 601, 602, 795, 799, 842, 844, 908, 912, 1344, 1355, 1458, 1463, 1604, 1633, 1639, 1688], "q = (1/2, 1/2, 0)": [34, 38, 61, 77, 92, 107, 109, 122, 133, 136, 147, 160, 191, 197, 232, 240, 243, 252, 256, 280, 404, 407, 464, 468, 509, 516, 601, 606, 790, 794, 843, 843, 911, 912, 1343, 1347, 1461, 1463, 1626, 1630, 1641, 1686], "q = (1/2, 1/2, 1/2)": [45, 56, 63, 63, 94, 105, 120, 125, 135, 142, 148, 155, 185, 198, 219, 229, 233, 260, 268, 289, 402, 413, 462, 470, 508, 515, 601, 607, 790, 795, 843, 843, 910, 913, 1343, 1346, 1461, 1463, 1605, 1626, 1647, 1690], "q = (0, 0, 1/2)": [47, 47, 50, 50, 107, 107, 120, 120, 125, 125, 151, 151, 173, 173, 246, 246, 251, 251, 280, 280, 413, 413, 476, 476, 510, 510, 606, 606, 789, 789, 843, 843, 912, 912, 1342, 1342, 1463, 1463, 1633, 1633, 1659, 1659], "q = (1, 0, 1/2)": [60, 60, 69, 69, 95, 95, 117, 117, 131, 131, 170, 170, 203, 203, 232, 232, 247, 247, 266, 266, 407, 407, 465, 465, 513, 513, 602, 602, 798, 798, 843, 843, 910, 910, 1352, 1352, 1461, 1461, 1633, 1633, 1647, 1647]}, "dispersion_cm-1": {"(ζ, 0, 0)": {"ζ = 0": [0, 0, 0, 65, 89, 108, 112, 128, 139, 144, 149, 154, 180, 210, 213, 245, 245, 271, 280, 282, 408, 418, 462, 474, 509, 511, 605, 606, 790, 790, 843, 843, 912, 913, 1344, 1351, 1463, 1464, 1634, 1635, 1653, 1687], "ζ = 1/2*": [41, 47, 66, 75, 97, 109, 118, 122, 123, 135, 152, 167, 178, 194, 237, 240, 247, 252, 272, 278, 409, 410, 466, 467, 508, 516, 599, 609, 793, 794, 842, 843, 910, 911, 1344, 1353, 1461, 1463, 1630, 1634, 1639, 1689], "ζ = 1": [34, 63, 74, 85, 108, 118, 119, 133, 138, 143, 157, 165, 166, 176, 224, 225, 227, 257, 268, 296, 400, 410, 461, 471, 506, 520, 601, 602, 795, 799, 842, 844, 908, 912, 1344, 1355, 1458, 1463, 1604, 1633, 1639, 1688]}, "(0, ζ, 0)": {"ζ = 0": [0, 0, 0, 65, 88, 108, 112, 116, 131, 139, 149, 156, 180, 207, 219, 221, 245, 245, 271, 312, 398, 432, 456, 484, 509, 511, 605, 606, 784, 791, 843, 843, 912, 913, 1339, 1345, 1463, 1464, 1612, 1634, 1635, 1721], "ζ = 1/2*": [24, 48, 72, 75, 90, 103, 116, 123, 128, 143, 145, 162, 183, 197, 215, 227, 245, 253, 264, 293, 399, 414, 459, 473, 506, 519, 604, 604, 791, 794, 843, 844, 907, 912, 1342, 1347, 1462, 1463, 1607, 1632, 1635, 1705], "ζ = 1": [34, 63, 74, 85, 108, 118, 119, 133, 138, 143, 157, 165, 166, 176, 224, 225, 227, 257, 268, 296, 400, 410, 461, 471, 506, 520, 601, 602, 795, 799, 842, 844, 908, 912, 1344, 1355, 1458, 1463, 1604, 1633, 1639, 1688]}, "(0, 0, ζ)": {"ζ = 0": [0, 0, 0, 65, 99, 108, 112, 117, 128, 139, 149, 154, 180, 210, 213, 245, 245, 270, 271, 280, 409, 418, 474, 479, 509, 511, 605, 606, 787, 790, 843, 843, 912, 913, 1340, 1344, 1463, 1464, 1634, 1635, 1653, 1661], "ζ = 1/4*": [25, 27, 39, 62, 100, 112, 114, 118, 125, 136, 149, 157, 164, 198, 227, 247, 250, 260, 277, 280, 410, 416, 475, 478, 509, 511, 605, 606, 788, 789, 843, 843, 912, 913, 1340, 1343, 1463, 1464, 1634, 1634, 1655, 1661], "ζ = 1/2": [47, 47, 50, 50, 107, 107, 120, 120, 125, 125, 151, 151, 173, 173, 246, 246, 251, 251, 280, 280, 413, 413, 476, 476, 510, 510, 606, 606, 789, 789, 843, 843, 912, 912, 1342, 1342, 1463, 1463, 1633, 1633, 1659, 1659]}}, "density_of_states": {"bin_width_cm-1": 100, "percent_of_modes": [11, 21, 15, 0, 9, 5, 5, 5, 5, 5, 0, 0, 0, 5, 5, 0, 9, 0]}, "mean_frequency_cm-1": 581, "mean_frequency_by_element_cm-1": {"Sn": 113, "C": 965, "O": 505}, "debye_temperature_of_the_mean_frequency_K": 1114, "widest_gap_cm-1": 425, "branch_groups": [{"branches": 20, "range_cm-1": [0, 312], "kinetic_energy_percent": {"O": 60, "Sn": 30, "C": 10}}, {"branches": 2, "range_cm-1": [398, 432], "kinetic_energy_percent": {"O": 95}}, {"branches": 2, "range_cm-1": [456, 484], "kinetic_energy_percent": {"C": 69, "O": 31}}, {"branches": 2, "range_cm-1": [505, 521], "kinetic_energy_percent": {"O": 90}}, {"branches": 2, "range_cm-1": [599, 609], "kinetic_energy_percent": {"O": 83, "C": 17}}, {"branches": 2, "range_cm-1": [784, 806], "kinetic_energy_percent": {"O": 75, "C": 24}}, {"branches": 2, "range_cm-1": [842, 844], "kinetic_energy_percent": {"C": 89, "O": 11}}, {"branches": 2, "range_cm-1": [907, 914], "kinetic_energy_percent": {"O": 74, "C": 26}}, {"branches": 2, "range_cm-1": [1339, 1357], "kinetic_energy_percent": {"O": 55, "C": 45}}, {"branches": 2, "range_cm-1": [1458, 1465], "kinetic_energy_percent": {"C": 66, "O": 34}}, {"branches": 4, "range_cm-1": [1604, 1721], "kinetic_energy_percent": {"C": 72, "O": 28}}], "zero_point_energy_meV_per_atom": 108.0, "vibrational_free_energy_meV_per_atom": {"50 K": 108, "100 K": 105, "200 K": 94, "298 K": 77, "600 K": -5, "1000 K": -161}, "vibrational_entropy_J_per_K_mol_atoms": {"50 K": 2.5, "100 K": 6.7, "200 K": 13.8, "298 K": 19.5, "600 K": 32.0, "1000 K": 43.0}, "isochoric_heat_capacity_J_per_K_mol_atoms": {"50 K": 4.0, "100 K": 8.1, "200 K": 12.7, "298 K": 15.4, "600 K": 20.2, "1000 K": 22.7}, "isochoric_specific_heat_at_298_K_J_per_g_K": 0.523, "mean_on_site_force_constant_N_per_m": {"Sn": 134, "C": 874, "O": 422}, "rms_displacement_along_one_axis_at_298_K_Å": null, "rms_displacement_along_one_axis_at_0_K_Å": null, "rms_displacement_by_axis_at_298_K_Å": null}, "structure": {"cell": {"a": 10.261, "b": 5.421, "c": 8.166, "beta": 124.76}, "sites": [["Sn", "4e", 0, 0.1245, 0.25], ["C", "8f", 0.1975, 0.2979, 0.0327], ["O", "8f", 0.066, 0.1904, 0.9596], ["O", "8f", 0.2482, 0.4735, 0.152]], "relaxed_in": "r²SCAN+rVV10", "starting_structure": "a calculated one from the Materials Project"}, "ground_state": {"method": "r²SCAN+rVV10", "program": "dft", "energy_above_hull_meV_per_atom": 170, "magnetic_order": "none"}, "notes_on_the_results": {"notes": ["No mode is imaginary at the wavevectors that were calculated. Between them the interpolation dips to 28i cm⁻¹ in a few modes, which is probably its own error. Calculated directly at q = (2/5, 0, −2/5), where it gave 27i, the lowest mode is 21 cm⁻¹.", "The zone's boundary is listed only where a wave doubles the cell. The softest mode there has 80% of its kinetic energy on Sn and 19% on O, and moves the atoms mostly along c. Sn moves furthest.", "The displacements are unsettled and may be far off, and the sums at 50 to 200 K are less sure than the rest, since they rest on the longest waves, which the interpolation makes too soft.", "The dispersion's lines are in the reciprocal axes of the conventional cell, and run from Γ up to the wave that doubles the primitive cell. A point with * is interpolated, which is least sure for the lowest branches, and can make a real mode imaginary. At ζ = 0 the longitudinal modes have their shift for that direction. Here the interpolation may well make the lowest modes too soft."]}, "run_times": {"this_property": ["r²SCAN+rVV10 single point (14 atoms, 96 k-points): 14 s on 4 vCPUs (AMD EPYC).", "r²SCAN+rVV10 single point, 109 runs: from 6 s (14 atoms, 96 k-points) to 48 s (70 atoms, 25 k-points) on 16 vCPUs, summing to 27 min.", "r²SCAN DFPT permittivity and Born charges with their ground state (14 atoms, 72 k-points, further k-points of its own for the field's response): 10 s on 16 vCPUs (AMD EPYC).", "phonopy, phonon spectrum and thermal properties from given force constants (14 atoms): 6 s on 4 vCPUs (AMD EPYC).", "phonopy, phonon density of states from given force constants (14 atoms): 3 s on 4 vCPUs (AMD EPYC).", "phonopy, phonon dispersion from given force constants (14 atoms): 1 s on 4 vCPUs (AMD EPYC).", "Together these used 7.4 vCPU-hours."]}}